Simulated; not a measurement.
{"formula": "Hf3RuAl3Si2", "space_group": "P-62m", "property": "optical response and colour of a metal", "method": {"name": "r²SCAN", "program": "dft", "known_error": "In our tests on 21 metals, its reflectance near 633 nm missed the measured one by 4 percentage points in the median, but by 19 to 28 in copper, TiN and AuAl₂, and in an earlier test by 38 in VN."}, "notes": ["The spectrum is that of independent particles, without local fields or spin–orbit coupling. The free electrons' damping isn't calculated, but taken as 0.1 eV. The transitions between bands are smeared by 0.1 eV, and their lifetimes, which would smooth peaks and dips, are left out.", "A reflectance is a flat surface's at normal incidence, and the colour is that of its mirror reflection in daylight. They and ε are means over polarisations. The film is free-standing and has that mean ε, and the sunlight is AM1.5G. The sphere is far smaller than the wavelength, and a value for a range is a mean over photon energy. The dip is the lowest clear local minimum from 390 to 750 nm, and its place is only rough.", "These are the figures of the magnetic order that is given, and can change much with that order. The plasma energy and colour can be far off if the moments are false.", "The lowest plasmon is taken as the first energy at which ε₁ rises through zero with an ε₂ under 2, or under 5 if that zero is sharp. The strongest peak of energy loss can lie far higher. Over 8 eV ε₁ often grazes zero, so the plasmon can be many eV wide, and another zero could have counted. Its energy hasn't been tested against measurement."], "caution": "The crystal's structure or ground state is in some doubt; see the notes after the results.", "values": {"unscreened_plasma_energy_of_free_electrons_eV": 2.95, "least_unscreened_plasma_energy_over_polarisations_eV": 2.88, "polarisation_of_plasmon_and_onset": "none, as they are those of the mean ε", "lowest_plasmon_eV": 18.51, "interband_onset_eV": null, "reflectance_percent": {"450 nm": 52, "550 nm": 51, "633 nm": 54, "650 nm": 54}, "permittivity_at_633_nm": {"ε1": 7.5, "ε2": 27}, "dip_in_reflectance": {"wavelength_nm": 510, "reflectance_percent": 47}, "interband_ε2": {"0.5 eV": 51, "0.75 eV": 35, "1 eV": 34, "1.25 eV": 26, "1.5 eV": 19, "2 eV": 26, "3 eV": 20, "5 eV": 11}, "colour_CIELAB": {"L*": 77, "a*": 5, "b*": 0, "C*": 5}, "sunlight_absorbed_by_an_opaque_piece_percent": 46, "daylight_through_a_10_nm_film_percent": 21, "width_of_hyperbolic_range_eV": 0.0, "absorption_of_a_small_sphere_in_water_um2_per_um3": {"400 to 700 nm": 10, "700 to 1350 nm": 4.6}, "mean_interband_ε2_from_800_to_2500_nm": 31}, "structure": {"cell": {"a": 6.536, "c": 4.002}, "sites": [["Hf", "3f", 0.4237, 0, 0], ["Ru", "1a", 0, 0, 0], ["Al", "3g", 0.761, 0, 0.5], ["Si", "2d", "1/3", "2/3", 0.5]], "relaxed_in": "r²SCAN", "starting_structure": "a calculated one from the Alexandria database"}, "ground_state": {"method": "r²SCAN", "program": "dft", "energy_above_hull_meV_per_atom": 76, "magnetic_order": "ferromagnetic", "kind_of_order_is_decided_in_this_method": false}, "notes_on_the_results": {"notes": ["The free electrons' plasma energy is 2.95 eV (3.0 across c and 2.9 along c). The mean ε₁ first rises through zero at 0.53 eV, but with an ε₂ of 54 that is too damped to count as a plasmon. The lowest zero that is sharp, or has little loss, is the plasmon at 18.51 eV.", "Up to 8 eV, the mean ε₂ of the transitions between bands has local peaks of 27 at 1.9 eV and 23 at 2.8 eV. It is already over 1 at 0.3 eV, the lowest energy that is looked at, so no onset is given. A clear window, in which it stays under 1 just above the plasmon, is looked for only where the plasmon lies under 5 eV.", "At 633 nm, depending on the polarisation, it reflects 51% across c and 61% along c, a contrast of 9 points by the unrounded values.", "Between 0.5 and 5 eV, a small sphere of it in water absorbs with its most prominent peak at 1.44 eV, where its cross-section for each volume is 6.2 μm² per μm³ and ε is 2.9 + 18i for the polarisation that absorbs most. By 5 eV that cross-section has risen further, to 50. The sphere's plasmon needs ε₁ near −3.5 and a small ε₂.", "From 3.61 eV to 4.39 eV, ε₁ is negative for one polarisation and positive for another, and that is the widest of several such stretches. But to count as hyperbolic it has to be larger in size than ε₂ in both, and no such range is 0.05 eV wide. Within that stretch it comes nearest at 4.16 eV, where ε is −2.8 + 14i across c and 4.1 + 15i along c.", "The remaining notes are on the crystal's structure and ground state.", "The magnetic order is undecided, since the lowest states are too close to rank with confidence. DFT often gives a metal weak moments that the real one lacks, so this one's may not be real.", "The moments vanish in a run with spin–orbit coupling, so the magnetic order that is given may exist only without it."]}, "run_times": {"this_property": ["r²SCAN single point with independent-particle optics (9 atoms, 768 k-points, 122 bands, k·p interpolation between the k-points, spin-polarised): 3.5 min on 4 vCPUs (AMD EPYC)."]}}